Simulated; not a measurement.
{"formula": "LiTaO3", "space_group": "R3c", "property": "point defect", "of": {"defect": "interstitial F"}, "method": {"name": "HSE06 supercell at one k-point, with the atoms relaxed from where r²SCAN left them after a search in PBEsol, and corrected for its size, with r²SCAN's changes of energy in a larger supercell of 190 atoms", "program": "VASP 6.6.1, with our DFT code for the band gap and the permittivities, and pydefect 0.10.1 for the correction", "known_error": "This sort of defect wasn't checked systematically, but donors' levels deeper than 0.1 eV were 0.3 eV from measured ones on average, and anion vacancies' 0.5 eV; those tests had no larger supercell and no relaxation in the hybrid. This method failed a later check on impurities of many sorts, though it would have passed without the cases in Ge. It missed 11 of 52 measured levels, and we allowed at most a fifth. With each missed one put at a band edge, it was off by 17% of the gap on average, and a guess of mid-gap by 24%. That leaves out 54 more, which it hadn't settled or hadn't been run for. Of the 33 in hosts other than Ge it missed 2, and was off by 9%, against that guess's 24%."}, "notes": ["Charges from +3 to −1 were calculated, in a supercell of 80 atoms whose images lie 10.3 Å apart. There, at one mean-value k-point, away from Γ, VASP relaxed 24 defect structures with PBEsol, and then, with r²SCAN, the best at each charge that the defect held. A relaxation stops, often at its first step in the second functional, once it is predicted to gain under 4 meV more in the first or 8 meV in the second, and that gain is counted. One that runs out of steps may have up to 50 meV left. The size correction (after Kumagai and Oba) uses a static permittivity of 33 to 39 by axis.", "In such a compound of Ta, HSE06's gap may be too wide as well as too narrow, and the levels' depths err with it.", "The remaining notes are on the crystal's structure and ground state.", "In a wide-gap oxide of Ti, V, Nb, Ta, Mo or W, the gap in r²SCAN is typically 0 to 15% below the measured edge of absorption, by our tests.", "With spin–orbit coupling a gap in r²SCAN is usually too narrow, so it needn't be nearer the real one than the gap without."], "caution": "Some of these results are doubtful; see the notes after them.", "values": {"host_band_gap_eV": 5.41, "stable_charges": [3, 1, -1], "further_charges_may_be_stable": true, "transition_levels": [{"charges": "+3/+1", "above_valence_band_eV": 1.47, "below_conduction_band_eV": 3.94}, {"charges": "+1/-1", "above_valence_band_eV": 2.44, "below_conduction_band_eV": 2.96}]}, "structure": {"cell": {"a": 5.136, "c": 13.8}, "sites": [["Li", "6a", 0, 0, 0], ["Ta", "6a", 0, 0, 0.2168], ["O", "18b", 0.0471, 0.3437, 0.2856]], "relaxed_in": "r²SCAN", "starting_structure": "a measured one from the Crystallography Open Database"}, "ground_state": {"method": "r²SCAN", "program": "our DFT code", "energy_above_hull_meV_per_atom": 0, "magnetic_order": "none"}, "notes_on_the_results": {"notes": ["VASP then relaxed the perfect cell and five of the defect's structures in HSE06, on the same lattice. The perfect cell's atoms moved by up to 0.02 Å, which gained 0.08 eV, and the defect's structures were given the same moves beforehand. The valence-band top is the perfect cell's highest level, moved by r²SCAN's step from its k-point to the true top. The gap of 5.41 eV is HSE06's by our DFT code on r²SCAN's structure, plus the 0.02 eV by which relaxing widened it at the cell's k-point. These values leave out spin–orbit coupling, which narrows the ground state's gap by 0.13 eV.", "With r²SCAN, VASP also relaxed the states that are stable or nearly so in a larger supercell, of 190 atoms whose images lie 13.7 Å apart, and corrected them likewise. That changed their energies by −0.04 eV at +3, −0.05 eV at +2, −0.07 eV at +1, 0.00 eV at 0 and +0.04 eV at −1. HSE06 wasn't run in that cell, and its energies at those charges are given the same changes.", "As the Fermi level rises through the gap, the defect's charge goes from +3 to +1, then −1. (+3/+1) lies 1.47 eV above the valence-band top and 3.94 eV below the conduction-band bottom. It takes more than one electron at once, but there the charge +2 lies 0.06 eV higher, so near that a negative U isn't shown. (+1/−1) lies 2.44 eV above the valence-band top and 2.96 eV below the conduction-band bottom. It takes more than one electron at once (negative U), and there the charge 0 lies 0.83 eV higher.", "Counting from the valence-band top, the study from r²SCAN's energies, in HSE06's gap of 5.39 eV on r²SCAN's structure, has (+3/+2) at 1.32 eV; (+2/+1) at 1.41 eV; (+1/−1) at 2.33 eV.", "At a charge of −1, it has 1 Li at 1.87 Å, 2 Ta at 2.09 to 2.33 Å and 2 O at 2.22 to 2.26 Å. At a charge of +1, it has 1 Li at 2.02 Å, 2 Ta at 2.06 to 2.25 Å and 1 O at 2.37 Å, and one O atom has moved 2.1 Å away from it. At a charge of +3, it has 1 Li at 1.97 Å and 2 Ta at 2.12 to 2.21 Å, and one O atom has moved 2.1 Å away from it.", "The defect's own relaxation in HSE06 gained 0.04 eV at +3, 0.07 eV at +2, 0.02 eV at +1, 0.04 eV at 0 and 0.01 eV at −1.", "Only its likeliest places were calculated, so a lower one may have been missed. At a charge of +1 and +3 it has pushed one O so far that it may have taken that atom's site, and left that atom as the interstitial. The two may then cost less apart. Only the nearest neighbours are listed, so longer bonds may be left out.", "The functionals r²SCAN, HSE06 and DD-RSH-CAM agree that this defect can turn positive (a donor level) or negative (an acceptor level), but not on its charges: in r²SCAN and DD-RSH-CAM it is stable at a charge of +3, +2, +1 and −1; in HSE06 at +3, +1 and −1. A level counts here however deep it is, and needn't dope the crystal. Further charges may be stable in HSE06. Of the levels that can be compared, (+3/+2) differs most: r²SCAN and DD-RSH-CAM put it 24% and 34% of the way up their gaps, and differ by 10% of the gap. These results aren't independent: each hybrid starts from r²SCAN's structures and spins and tries no other charge, and r²SCAN takes HSE06's band edges.", "The remaining notes are on the crystal's structure and ground state.", "Learned potentials relaxed some other structures of this formula and put them higher, and DFT didn't calculate them, so one may still be lower."]}, "run_times": {"this_property": ["Our DFT code, r²SCAN single point (10 atoms, 108 k-points): 4 s on 4 vCPUs (Intel Xeon 6975P-C).", "Our DFT code, HSE06 single point with band energies (10 atoms, 4×4×4 k-mesh, bands at 3 k-points): 14 s on 16 vCPUs (Intel Xeon).", "Our DFT code, r²SCAN single point with band energies (10 atoms, 6×6×6 k-mesh, bands at 4 k-points): 6 s on 4 vCPUs (AMD EPYC 9R45).", "Our DFT code, r²SCAN DFPT Γ-point phonons, permittivity and Born charges with their ground state (10 atoms, 108 k-points, further k-points of its own for the field's response): 42 s on 4 vCPUs (Intel Xeon Platinum 8259CL).", "pydefect, finite-size charge corrections, 36 runs: 1 to 4 s each on 4 vCPUs (AMD EPYC), summing to 98 s.", "Its runs, timed or not, include those on the perfect crystal, and the semilocal search for the defect's structures."]}}